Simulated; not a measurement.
{"formula": "NaCoAsCl6", "space_group": "P312", "property": "magnetic ground state among collinear orders", "method": {"name": "r²SCAN+U (U = 2.3 eV on Co)", "program": "dft", "known_error": "On oxides and halides with a U in our tests, it told rightly whether a magnet has a net moment or is an antiferromagnet in 158 of 184, missed measured ordered moments by 0.3 μB on average, and gave an order to 10 of 11 that really have none. Its competing phases and elements may have used any of our builds. Put on one zero, their energies agreed within 0.13 meV per atom in nine of ten, but about one magnetic run in fifty ended in another state."}, "notes": ["The moments are spins alone, and a site's is that within a sphere whose radius is about 0.4 of its atom's shortest bond.", "In our tests on five chlorides and bromides, the gap in r²SCAN with a U was up to 1.5 eV too narrow."], "caution": "Some of these results are doubtful; see the notes after them.", "structure": {"cell": {"a": 6.379, "c": 6.124}, "sites": [["Na", "1a", 0, 0, 0], ["Co", "1d", "1/3", "2/3", 0.5], ["As", "1f", "2/3", "1/3", 0.5], ["Cl", "6l", 0.0058, 0.3608, 0.7278]], "relaxed_in": "r²SCAN+U (U = 2.3 eV on Co)", "starting_structure": "a calculated one from the Alexandria database"}, "values": {"magnetic_order": "antiferromagnetic", "kind_of_order_is_decided_in_this_method": false, "net_moment_μB_per_formula_unit": 0.0, "site_moments_μB": {"Co": [2.68, -2.68], "Cl": [0.03, -0.03]}, "list_of_orders": [{"order": "the ground state's order (spins opposed in all of the Co–Co pairs at 6.12 Å and none at 6.38 Å)", "energy_meV_per_magnetic_atom": -0.4}, {"order": "spins opposed in none of the Co–Co pairs at 6.12 Å and 2/3 at 6.38 Å", "energy_meV_per_magnetic_atom": -0.2}, {"order": "spins opposed in all of the Co–Co pairs at 6.12 Å and 2/3 at 6.38 Å", "energy_meV_per_magnetic_atom": -0.1}, {"order": "parallel spins", "energy_meV_per_magnetic_atom": 0}]}, "ground_state": {"method": "r²SCAN+U", "program": "dft", "energy_above_hull_meV_per_atom": 59}, "notes_on_the_results": {"notes": ["By their coarse meshes of k-points, the list's energies can be several meV off.", "The lowest orders that were compared lie within 1 meV per magnetic atom of each other, so in this method the crystal would order only below about 10 K, if at all, unless other pairs of spins couple more strongly.", "The magnetic order is undecided, since the lowest states are too close to rank with confidence. One of them has a net moment of 3.0 μB per formula unit, and the values are for another. Spins are opposed in all of the Co–Co pairs at 6.12 Å and in none at 6.38 Å. The spins form alternating (001) layers, 6.1 Å apart. With its spins parallel, the net moment is 3.00 μB per formula unit, which counts the spin outside the spheres too.", "This is the lowest state found from five collinear starts. The list's distances and energies, per Co, are from rougher runs with fewer k-points, on the structure relaxed from parallel spins. With the full k-points, and relaxed only where that promised a gain, this state lies 0.4 meV per Co below parallel spins. Relaxing this order promised next to no gain, so its structure is the one to which the parallel start relaxed. The gap depends on the order: in r²SCAN+U and on the same k-points, another state, with a net moment of 3.0 μB per formula unit, has a gap that is 0.07 eV narrower. The list leaves out the state without moments, which lies at +2574.", "The electrons with a U may settle in several states, and this is the lowest that a search found in this cell."]}}